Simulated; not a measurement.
{"formula": "CeAs2P3", "space_group": "P2_1/m", "property": "orbital make-up of the electronic states", "method": {"name": "r²SCAN, with Löwdin's projections of the states", "program": "our DFT code", "known_error": "In our tests on 61 crystals, our DFT code and VASP agreed within 0.05 eV on a centre and 1 point on a share nine times in ten, but another choice of orbitals often changes a share by 10 to 60% of itself, and typically moves a centre by 0.1 eV, or by 0.3 for an early metal's d and 0.7 for a metal's p."}, "notes": ["Our DFT code projects the states on free atoms' orbitals, made orthogonal by Löwdin's method, and our own script averages over energy, so counts and shares are approximate.", "A shell's centre is the mean energy of the middle 80% of its filled states, over all its element's atoms, and its marks are the means around their 10% and 90% points. Its count includes its share of the bonds, so a formally empty shell has one too.", "Energies are from the Fermi level, and states are counted down to −12 eV, or −17 for Ce 5d, As 4s, As 4p and P 3p. A shell may have gaps between its marks, so its centre is a mean and needn't be a level. Weight in a distant band can pull a mark far out, and the centre too.", "Densities of states are of both spins, and are converged to about 5%, except beside narrow peaks and in dips. Those at the Fermi level are averaged over about 0.1 eV, so beside a steep edge they take in its tail.", "The rest of the states lies in shells that aren't named, such as most elements' outer s, or in no orbital, as between the atoms. Most metals' empty p shells aren't projected on, so their neighbours' counts and shares take in part of that weight.", "The d shell of Ce is wide enough to take in part of the neighbours' states, so its weight in the filled states and at the Fermi level can be too high.", "These states are calculated without spin–orbit coupling, which would split Ce 4f.", "The remaining notes are on the crystal's structure and ground state.", "r²SCAN leaves the 4f electron of trivalent Ce at the Fermi level, which can make an insulator a metal. A partly filled 4f shell has several states in r²SCAN, and a calculation can end in one that is up to 0.1 eV per atom above the lowest.", "r²SCAN can give a metal moments that are too large, or that the real one lacks, and can choose the wrong order."], "caution": "The crystal's structure or ground state is in some doubt; see the notes after the results.", "values": {"filled_shells": {"Ce 5d": {"electrons_per_atom": 2.0, "centre_eV": -3.59, "lower_mark_eV": -10.3, "upper_mark_eV": -1.3}, "Ce 4f": {"electrons_per_atom": 1.2, "centre_eV": -0.55, "lower_mark_eV": -2.0, "upper_mark_eV": -0.4}, "As 4s": {"electrons_per_atom": 1.6, "centre_eV": -11.11, "lower_mark_eV": -14.0, "upper_mark_eV": -5.8}, "As 4p": {"electrons_per_atom": 3.5, "centre_eV": -3.48, "lower_mark_eV": -8.1, "upper_mark_eV": -1.2}, "P 3p": {"electrons_per_atom": 3.4, "centre_eV": -4.76, "lower_mark_eV": -10.7, "upper_mark_eV": -1.9}}, "states_at_the_fermi_level_per_eV_per_atom": 0.041, "mean_states_per_eV_per_atom_in_ranges_from_the_fermi_level": {"−1.5 to 0 eV": 0.32, "−0.3 to 0 eV": 0.079, "0 to 0.3 eV": 0.072, "0 to 1.5 eV": 1.35}, "shares_at_the_fermi_level_percent": {"As 4p": 40, "P 3p": 19, "Ce 4f": 14, "Ce 5d": 13, "As 4s": 1, "the rest": 12}, "states_at_the_fermi_level_per_eV_per_atom_of_its_element": {"Ce 5d": 0.033, "Ce 4f": 0.036, "As 4s": 0.001, "As 4p": 0.05, "P 3p": 0.016}}, "structure": {"cell": {"a": 4.926, "b": 9.784, "c": 5.708, "beta": 107.23}, "sites": [["Ce", "2e", 0.0704, 0.25, 0.3833], ["As", "4f", 0.275, 0.551, 0.379], ["P", "2e", 0.2795, 0.25, 0.9308], ["P", "4f", 0.3823, 0.5938, 0.0194]], "relaxed_in": "r²SCAN", "starting_structure": "a calculated one, made by putting other elements into a structure from the Materials Project or the Crystallography Open Database and relaxing it with the learned potential PET-OMat"}, "ground_state": {"method": "r²SCAN", "program": "our DFT code", "energy_above_hull_meV_per_atom": 12, "magnetic_order": "antiferromagnetic", "kind_of_order_is_decided_in_this_method": false}, "notes_on_the_results": {"notes": ["Within 1.5 eV of the Fermi level the density of states, per eV and atom and averaged over about 0.1 eV, is highest (3.45) at +1.40 eV. Within 1.5 eV of the Fermi level it is lowest (0.037) at +0.05 eV.", "The remaining notes are on the crystal's structure and ground state.", "The magnetic order is undecided, since the lowest states are too close to rank with confidence.", "The ground state's bands, in r²SCAN, touch or overlap only slightly, and that functional can close a real gap."]}, "run_times": {"this_property": ["Our DFT code, r²SCAN single point with density of states (24 atoms, 112 k-points, 588-point k-mesh for the density of states, spin-polarised): 9.5 min on 16 vCPUs (Intel Xeon)."]}}